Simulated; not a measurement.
{"formula": "Ag3ZnAl2", "space_group": "Pmmn", "property": "orbital make-up of the electronic states", "method": {"name": "r²SCAN, with Löwdin's projections of the states", "program": "our DFT code", "known_error": "In our tests on 61 crystals, our DFT code and VASP agreed within 0.05 eV on a centre and 1 point on a share nine times in ten, but another choice of orbitals often changes a share by 10 to 60% of itself, and typically moves a centre by 0.1 eV, or by 0.3 for an early metal's d and 0.7 for a metal's p."}, "notes": ["Our DFT code projects the states on free atoms' orbitals, made orthogonal by Löwdin's method, and our own script averages over energy, so counts and shares are approximate.", "A shell's centre is the mean energy of the middle 80% of its filled states, over all its element's atoms, and its marks are the means around their 10% and 90% points. Its count includes its share of the bonds, so a formally empty shell has one too.", "In our tests against measurement (in arXiv:1505.05245 and arXiv:2007.11150), r²SCAN put the d states of Zn and Cd 1.6 to 3.2 eV too high.", "Energies are from the Fermi level, and states are counted down to −12 eV, or −17 for Zn 3d and Al 3p. A shell may have gaps between its marks, so its centre is a mean and needn't be a level. Weight in a distant band can pull a mark far out, and the centre too.", "Densities of states are of both spins, and are converged to about 5%, except beside narrow peaks and in dips. Those at the Fermi level are averaged over about 0.1 eV, so beside a steep edge they take in its tail."], "caution": "Some of these results are doubtful; see the notes after them.", "structure": {"origin_choice": 2, "cell": {"a": 4.666, "b": 8.711, "c": 4.749}, "sites": [["Ag", "2a", 0.25, 0.25, 0.095], ["Ag", "4e", 0.25, 0.5819, 0.1025], ["Zn", "2b", 0.25, 0.75, 0.5947], ["Al", "4e", 0.25, 0.0846, 0.5894]], "relaxed_in": "r²SCAN", "starting_structure": "a calculated one from the Alexandria database"}, "values": {"filled_shells": {"Ag 4d": {"electrons_per_atom": 9.8, "centre_eV": -5.6, "lower_mark_eV": -6.9, "upper_mark_eV": -4.2}, "Zn 3d": {"electrons_per_atom": 10.0, "centre_eV": -7.85, "lower_mark_eV": -8.1, "upper_mark_eV": -7.1}, "Al 3p": {"electrons_per_atom": 2.7, "centre_eV": -3.97, "lower_mark_eV": -7.9, "upper_mark_eV": -0.8}}, "states_at_the_fermi_level_per_eV_per_atom": 0.25, "mean_states_per_eV_per_atom_in_ranges_from_the_fermi_level": {"−1.5 to 0 eV": 0.29, "−0.3 to 0 eV": 0.26, "0 to 0.3 eV": 0.25, "0 to 1.5 eV": 0.23}, "shares_at_the_fermi_level_percent": {"Al 3p": 41, "Ag 4d": 9, "Zn 3d": 1, "the rest": 49}, "states_at_the_fermi_level_per_eV_per_atom_of_its_element": {"Ag 4d": 0.045, "Zn 3d": 0.009, "Al 3p": 0.32}}, "ground_state": {"method": "r²SCAN", "program": "our DFT code", "energy_above_hull_meV_per_atom": 10, "magnetic_order": "none"}, "notes_on_the_results": {"notes": ["Within 1.5 eV of the Fermi level the density of states, per eV and atom and averaged over about 0.1 eV, is highest (0.33) at the lower end of that range. Within 1.5 eV of the Fermi level it is lowest (0.17) at +0.90 eV.", "The rest of the states lies in shells that aren't named, such as most elements' outer s, or in no orbital, as between the atoms. At the Fermi level it is so large that the named shells are a poor description. Most metals' empty p shells aren't projected on, so their neighbours' counts and shares take in part of that weight."]}, "run_times": {"this_property": ["Our DFT code, r²SCAN single point with density of states (12 atoms, 256 k-points, 1,568-point k-mesh for the density of states): 34 s on 16 vCPUs (AMD EPYC)."]}}